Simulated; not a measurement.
{"formula": "Ba3SrMg", "space_group": "C2/m", "property": "Bader charges", "method": {"name": "r²SCAN, with Bader's analysis of the density", "program": "our DFT code", "known_error": "In our tests on over 100 crystals, our DFT code's and VASP's mean charges of an element differed by 0.01 e in the median, and by about 0.3 e at most, in perchlorates, where our DFT code's match a calculation with all the electrons."}, "notes": ["Sites are numbered by element in the order of the structure's list, and are given only where an element's atoms differ by 0.05 e or more.", "A Bader charge is not an oxidation state: in a salt it's usually smaller, and in an alloy it also counts how the atoms share the space.", "Our own script averages the atoms' charges, and gives any maximum of the density on a bond between two like atoms of a non-metal or metalloid to those atoms.", "Electrons between the atoms, as in an electride, count as an atom's unless the density has a maximum there."], "caution": "The crystal's structure or ground state is in some doubt; see the notes after the results.", "values": {"mean_charges_e": {"Ba": 0.62, "Sr": -0.35, "Mg": -1.51}, "charges_of_unlike_sites_e": {"Ba1": 0.75, "Ba2": 0.49, "Ba3": 0.61}, "mean_basin_volumes_Å3": {"Ba": 47.7, "Sr": 70.4, "Mg": 60.4}}, "structure": {"cell": {"a": 24.037, "b": 4.463, "c": 10.503, "beta": 103.5}, "sites": [["Ba", "4i", 0.0001, 0, 0.1925], ["Ba", "4i", 0.1792, 0, 0.8812], ["Ba", "4i", 0.1964, 0, 0.3103], ["Sr", "4i", 0.4071, 0, 0.4596], ["Mg", "4i", 0.3997, 0, 0.9403]], "relaxed_in": "r²SCAN", "starting_structure": "a calculated one from the Alexandria database"}, "ground_state": {"method": "r²SCAN", "program": "our DFT code", "energy_above_hull_meV_per_atom": 48, "magnetic_order": "none", "kind_of_order_is_decided_in_this_method": false}, "notes_on_the_results": {"notes": ["The remaining notes are on the crystal's structure and ground state.", "A rougher run with a net moment of 1 μB held in the primitive cell lay 20 meV per atom lower, so a state with moments probably lies lower."]}, "run_times": {"this_property": ["Our DFT code, r²SCAN single point with Bader charges (10 atoms, 192 k-points): 18 s on 16 vCPUs (AMD EPYC)."]}}